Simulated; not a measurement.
{"formula": "Sc2O3", "space_group": "Ia-3", "property": "relaxed structure and ground state", "method": {"name": "PBE+D3", "program": "dft", "in_general": "The crystal is relaxed with density functional theory in a plane-wave PAW code, using PBE+D3, with spin. That is PBE, a GGA functional, with the D3(BJ) correction for dispersion forces. DFT starts from a learned potential's guess (PET-MAD or PET-OMat) where that lies near the starting structure, and from the starting structure too where the guess goes far. A few collinear magnetic orders are tried wherever a moment survives, and the relaxation keeps the starting symmetry unless such an order lowers it. All this is at 0 K, for perfectly ordered crystals, without zero-point energy, spin–orbit coupling or a Hubbard U."}, "values": {"volume_Å3_per_atom": 11.87, "density_g_per_cm3": 3.86, "formation_energy_eV_per_atom": -3.628, "band_gap_eV": 3.9, "least_direct_gap_eV": 3.9, "magnetic_order": "none"}, "structure": {"cell": {"a": 9.828}, "sites": [["Sc", "8a", 0, 0, 0], ["Sc", "24d", 0.2861, 0, 0.25], ["O", "48e", 0.0953, 0.1419, 0.631]], "relaxed_in": "PBE+D3", "starting_structure": "a measured one from the Crystallography Open Database", "before_relaxation": {"space_group": "Ia-3", "cell": {"a": 9.835}, "sites": [["Sc", "8a", 0, 0, 0], ["Sc", "24d", 0.2849, 0, 0.25], ["O", "48e", 0.0954, 0.1412, 0.6313]]}}, "measured": ["Measured at an unlisted temperature: a = 9.835 Å (Crystal Growth & Design, 2010; COD 4501808). The relaxed volume is 0.2% smaller. In the measured cell, the relaxed fractional coordinates put every atom within 0.02 Å of its measured place."], "notes_on_the_results": {"notes": ["Relaxed Sc₂O₃: space group Ia-3, 40 atoms in the primitive cell, 11.87 Å³ per atom, 3.86 g/cm³", "Neighbours: Sc1 has 6 O at 2.12 Å [ScO₆ octahedron, angles 81 to 99°]. Sc2 has 6 O (2 at 2.08, 2 at 2.11 and 2 at 2.16 Å). O has 4 Sc at 2.08 to 2.16 Å. The shortest Sc–Sc distance is 3.23 Å.", "Formation energy: −3.628 eV per atom, from hcp Sc (space group P6_3/mmc) and O₂ molecules.", "Magnetism: no moments survive from a start with parallel spins.", "Band gap (PBE+D3): 3.90 eV, direct, at Γ."]}, "run_times": {"this_calculation": ["The learned potential PET-MAD, first guess at the structure, which DFT may not use (40 atoms): 12 s on 4 vCPUs (AMD EPYC).", "PBE+D3 single point, 2 runs (40 atoms): 9 s (5×5×5 k-mesh) and 38 s (3×3×3 k-mesh, spin-polarised) on 4 vCPUs.", "PBE+D3 relaxation (40 atoms, 3×3×3 k-mesh, 4 steps): 47 s on 4 vCPUs (Intel Xeon).", "PBE+D3 single point with band energies (40 atoms, 3×3×3 k-mesh, bands at 25 k-points): 14 s on 16 vCPUs (Intel Xeon).", "PBE+D3 single point with band energies (40 atoms, 3×3×3 k-mesh, bands at 2 k-points): 8 s on 4 vCPUs (AMD EPYC).", "s-dftd3, D3 dispersion energies at several volumes (40 atoms): 2 s on 4 vCPUs (AMD EPYC).", "Together these used 11 vCPU-minutes."]}}